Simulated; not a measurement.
{"formula": "La3BiO3", "space_group": "C2/m", "property": "spin–orbit splittings at the band edges", "method": {"name": "r²SCAN with spin–orbit coupling", "program": "dft", "known_error": "In our tests on 11 semiconductors with no atom heavier than tellurium, r²SCAN's split-off energies were typically 5% under the measured ones (in Carrier and Wei, arXiv:cond-mat/0403409), while its gaps are usually too narrow, and its spin splittings have had only one test against measurement (Sakano et al., arXiv:1205.3005)."}, "notes": ["The bands, and so the gap, were made self-consistent with spin–orbit coupling, with no atom moved.", "The crystal has an inversion, which with time reversal keeps every level twofold, so no band's spins are split.", "Coordinates of k are in the reciprocal axes of the conventional cell.", "The remaining notes are on the crystal's structure and ground state.", "With spin–orbit coupling a gap in r²SCAN is usually too narrow, so it needn't be nearer the real one than the gap without."], "caution": "Some of these results are doubtful; see the notes after them.", "structure": {"cell": {"a": 13.94, "b": 4.163, "c": 12.413, "beta": 118.75}, "sites": [["La", "4i", 0.1206, 0, 0.4426], ["La", "4i", 0.1284, 0, 0.9024], ["La", "4i", 0.3487, 0, 0.7951], ["Bi", "4i", 0.3772, 0, 0.3171], ["O", "4i", 0.0633, 0, 0.2007], ["O", "4i", 0.3105, 0, 0.5897], ["O", "4i", 0.3405, 0, 0.9885]], "relaxed_in": "r²SCAN", "starting_structure": "a guess, made by putting other elements into another crystal's structure, and relaxing or resizing it with learned potentials"}, "values": {"r²SCAN_gap_without_the_coupling_eV": 0.83, "r²SCAN_gap_with_the_coupling_eV": 0.68, "valence_top_at": "Γ", "conduction_bottom_at": "near k = (0.99, 0.22, 0)", "valence_spin_splitting_meV": 0, "valence_spin_splitting_coefficient_α_eV_Å": 0, "conduction_spin_splitting_meV": 0, "conduction_spin_splitting_coefficient_α_eV_Å": 0}, "ground_state": {"method": "r²SCAN", "program": "dft", "energy_above_hull_meV_per_atom": 0, "magnetic_order": "none"}, "notes_on_the_results": {"notes": ["In so narrow a gap the coupling may have inverted the bands, which this calculation doesn't check.", "Without the coupling, neither edge is a threefold level that lies clear of the other bands, so no split-off energy is given.", "The remaining notes are on the crystal's structure and ground state.", "At its size, the gap in r²SCAN is typically 20 to 40% too narrow, by our tests, and can be under half the real one."]}, "run_times": {"this_property": ["r²SCAN+SOC single point with band energies (14 atoms, 54 k-points, with a search for the band edges): 5.0 min on 16 vCPUs (AMD EPYC)."]}}